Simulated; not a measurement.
{"formula": "Ti3O5", "space_group": "C2/c", "property": "phonon spectrum", "method": {"name": "harmonic phonons by finite displacements in r²SCAN+U", "program": "Our DFT code for the forces and phonopy 4.13 for the interpolation, with our own scripts for the force constants and sums", "known_error": "In our tests of r²SCAN, 11 of 136 crystals with a measured structure had an imaginary mode, and in 7 crystals whose lowest mode was at 20i to 73i cm⁻¹, VASP's lay within 9 cm⁻¹ of it."}, "notes": ["The force constants are from frozen waves at 14 distinct wavevectors, on a superlattice that is at least 14 Å across.", "The k-mesh stands for a supercell 38 Å across, and not the 48 or more that we aim at in a metal, to keep within our limits on one calculation's memory and time.", "The electrons are smeared by 0.15 eV, which weakens any anomaly that comes from the Fermi surface.", "The zone's boundary is listed only where a wave doubles the cell.", "r²SCAN can invent an imaginary mode in a magnetic metal: in our test it gave a stable ferromagnet (hcp Co) a large one, in two programs.", "The k-points can move a metal's low modes far: in our tests a denser mesh raised one by half in one metal, and made a large imaginary one real in another.", "The spectrum is that of this magnetic state, and weak moments that the real metal lacks could hide an instability.", "The dispersion's lines are in the reciprocal axes of the conventional cell, and run from Γ up to the wave that doubles the primitive cell. A point with * is interpolated, which is least sure for the lowest branches, and can make a real mode imaginary.", "A negative frequency is an imaginary one.", "Wavevectors q are in the reciprocal axes of the conventional cell.", "The remaining notes are on the crystal's structure and ground state.", "A real form can lie above another if it is made at high pressure or temperature. DFT can also misrank two forms, as r²SCAN puts rutile above anatase, and hcp Co above bcc.", "r²SCAN+U can choose the wrong magnetic order, or give one to a crystal that really has none.", "A U can give moments to a compound with one d electron that really has none, as it does the metal SrVO₃, and VO₂, whose ions really pair."], "caution": "Some of these results are doubtful; see the notes after them.", "values": {"has_imaginary_modes": true, "most_imaginary_frequency_cm-1": -108, "most_imaginary_at": "Γ", "highest_frequency_cm-1": 743, "optical_frequencies_at_gamma_cm-1": [-108, 157, 164, 187, 188, 209, 216, 230, 232, 245, 264, 276, 282, 296, 303, 314, 320, 334, 337, 355, 360, 368, 390, 408, 409, 409, 417, 424, 424, 439, 454, 460, 464, 464, 474, 477, 514, 527, 533, 555, 559, 587, 622, 622, 703], "frequencies_at_zone_boundary_cm-1": {"q = (1, 0, 0)": [-80, 81, 122, 143, 148, 172, 179, 201, 210, 213, 227, 236, 258, 264, 270, 279, 293, 296, 299, 313, 313, 326, 356, 363, 367, 388, 397, 402, 408, 428, 429, 438, 439, 439, 456, 461, 480, 483, 503, 509, 552, 557, 562, 582, 594, 629, 645, 743], "q = (1/2, 1/2, 0)": [-34, 119, 141, 142, 146, 155, 176, 185, 201, 217, 220, 240, 256, 260, 262, 292, 296, 303, 313, 324, 330, 344, 349, 376, 381, 391, 399, 400, 411, 413, 426, 431, 444, 445, 458, 471, 484, 487, 500, 503, 533, 543, 564, 584, 599, 645, 646, 661], "q = (0, 0, 1/2)": [103, 103, 111, 111, 175, 175, 188, 188, 204, 204, 239, 239, 246, 246, 277, 277, 289, 289, 307, 307, 353, 353, 376, 376, 387, 387, 410, 410, 414, 414, 418, 418, 449, 449, 461, 461, 467, 467, 509, 509, 523, 523, 574, 574, 618, 618, 682, 682], "q = (1/2, 1/2, 1/2)": [125, 131, 134, 150, 162, 178, 189, 192, 196, 223, 233, 238, 242, 244, 271, 278, 296, 297, 313, 314, 338, 347, 352, 360, 371, 378, 396, 410, 413, 417, 424, 425, 440, 443, 450, 467, 478, 484, 499, 516, 537, 541, 561, 575, 604, 628, 654, 679], "q = (1, 0, 1/2)": [129, 129, 141, 141, 181, 181, 185, 185, 208, 208, 220, 220, 251, 251, 279, 279, 286, 286, 315, 315, 332, 332, 356, 356, 375, 375, 400, 400, 416, 416, 425, 425, 442, 442, 451, 451, 484, 484, 505, 505, 543, 543, 581, 581, 600, 600, 709, 709]}, "dispersion_cm-1": {"(ζ, 0, 0)": {"ζ = 0": [-108, 0, 0, 0, 157, 164, 187, 188, 209, 216, 230, 232, 245, 264, 276, 282, 296, 303, 314, 320, 334, 337, 355, 360, 368, 391, 408, 409, 409, 417, 424, 424, 439, 454, 460, 464, 464, 473, 477, 514, 527, 533, 555, 559, 587, 622, 622, 703], "ζ = 1/2": [-81, 57, 77, 142, 151, 163, 185, 193, 197, 218, 224, 240, 247, 269, 274, 275, 286, 292, 319, 320, 330, 336, 353, 380, 383, 390, 406, 409, 416, 421, 425, 429, 437, 447, 459, 462, 470, 474, 513, 516, 526, 544, 561, 576, 604, 607, 687, 703], "ζ = 1": [-80, 81, 122, 143, 148, 172, 179, 201, 210, 213, 227, 236, 258, 264, 270, 279, 293, 296, 299, 313, 313, 326, 356, 363, 367, 388, 397, 402, 408, 428, 429, 438, 439, 439, 456, 461, 480, 483, 503, 509, 552, 557, 562, 582, 594, 629, 645, 743]}, "(0, ζ, 0)": {"ζ = 0": [-108, 0, 0, 0, 157, 164, 187, 188, 209, 216, 230, 232, 245, 264, 276, 282, 296, 303, 314, 320, 334, 337, 355, 360, 368, 391, 408, 409, 409, 417, 424, 424, 439, 454, 460, 464, 464, 473, 477, 514, 527, 533, 555, 559, 587, 622, 622, 703], "ζ = 1/2": [17, 125, 137, 144, 153, 166, 170, 185, 189, 219, 224, 230, 236, 258, 272, 282, 294, 305, 320, 325, 340, 341, 350, 374, 376, 389, 399, 403, 406, 415, 433, 434, 446, 447, 455, 464, 486, 487, 504, 514, 519, 557, 561, 572, 589, 628, 653, 677], "ζ = 1": [-80, 81, 122, 143, 148, 172, 179, 201, 210, 213, 227, 236, 258, 264, 270, 279, 293, 296, 299, 313, 313, 326, 356, 363, 367, 388, 397, 402, 408, 428, 429, 438, 439, 439, 456, 461, 480, 483, 503, 509, 552, 557, 562, 582, 594, 629, 645, 743]}, "(0, 0, ζ)": {"ζ = 0": [-108, 0, 0, 0, 157, 164, 187, 188, 209, 216, 230, 232, 245, 264, 276, 282, 296, 303, 314, 320, 334, 337, 355, 360, 368, 391, 408, 409, 409, 417, 424, 424, 439, 454, 460, 464, 464, 473, 477, 514, 527, 533, 555, 559, 587, 622, 622, 703], "ζ = 1/4*": [49, 58, 102, 110, 140, 165, 176, 203, 203, 208, 227, 235, 252, 262, 284, 286, 292, 293, 304, 326, 339, 352, 356, 365, 381, 396, 407, 408, 413, 416, 422, 425, 437, 458, 460, 462, 468, 474, 481, 513, 526, 526, 564, 565, 601, 625, 634, 705], "ζ = 1/2": [103, 103, 111, 111, 175, 175, 188, 188, 204, 204, 239, 239, 246, 246, 277, 277, 289, 289, 307, 307, 353, 353, 376, 376, 387, 387, 410, 410, 414, 414, 418, 418, 449, 449, 461, 461, 467, 467, 509, 509, 523, 523, 574, 574, 618, 618, 682, 682]}}, "density_of_states": {"bin_width_cm-1": 40, "percent_of_modes": [0, 1, 3, 6, 7, 8, 8, 7, 8, 8, 11, 9, 7, 4, 5, 4, 2, 1, 0], "percent_imaginary": 0.4}, "mean_frequency_cm-1": null, "zero_point_energy_meV_per_atom": null, "vibrational_entropy_J_per_K_mol_atoms": null, "isochoric_heat_capacity_J_per_K_mol_atoms": null}, "structure": {"cell": {"a": 10.406, "b": 5.056, "c": 7.191, "beta": 112.79}, "sites": [["Ti", "4a", 0, 0, 0], ["Ti", "8f", 0.1324, 0.4899, 0.227], ["O", "4e", 0, 0.1877, 0.25], ["O", "8f", 0.0744, 0.3348, 0.942], ["O", "8f", 0.1849, 0.1469, 0.6538]], "relaxed_in": "r²SCAN+U (U = 1.4 eV on Ti)", "starting_structure": "a measured one from the Crystallography Open Database"}, "ground_state": {"method": "r²SCAN+U", "program": "our DFT code", "energy_above_hull_meV_per_atom": 14, "magnetic_order": "ferromagnetic", "kind_of_order_is_decided_in_this_method": false}, "notes_on_the_results": {"notes": ["The imaginary modes weren't calculated again with more k-points, although too few can make one where the bands are steep.", "There are imaginary modes at 5 of the 14 wavevectors that were calculated. The lowest calculated mode is 108i cm⁻¹ at Γ. It has 88% of its kinetic energy on Ti and 12% on O. Ti moves furthest. So the crystal, as calculated, would distort at 0 K, unless zero-point motion prevents it. Heat can make such a structure stable, which harmonic phonons can't show.", "The sums over the modes don't count as values, since they need every mode to be real. With every imaginary mode, which is 0.4% of all, taken as a real one of the same size, the sums over the zone give a mean frequency of 365 cm⁻¹, a zero-point energy of 67.9 meV per atom, and at 298 K an entropy of 16.9 and a heat capacity of 19.0 J/(K·mol of atoms).", "It's calculated as a metal, without LO–TO splitting, so if the real crystal has a gap, the top of each band of modes may be too low.", "The forces are those of its calculated ferromagnetic order at 0 K.", "The remaining notes are on the crystal's structure and ground state.", "The crystal lies 14 meV per atom above another structure of this formula, one from our own calculations in space group Cmc2_1.", "The magnetic order is undecided, since the lowest states are too close to rank with confidence."]}, "run_times": {"this_property": ["Our DFT code, r²SCAN+U single point, 264 runs (spin-polarised): from 32 s (16 atoms, 288 k-points) to 16 min (64 atoms, 72 k-points) on 16 vCPUs, summing to 18 h.", "phonopy, phonon spectrum and thermal properties from given force constants (16 atoms): 4 s on 4 vCPUs (AMD EPYC).", "phonopy, phonon density of states from given force constants (16 atoms): 3 s on 4 vCPUs (AMD EPYC).", "phonopy, phonon dispersion from given force constants (16 atoms): 2 s on 4 vCPUs (AMD EPYC).", "Together these used 295 vCPU-hours."]}}